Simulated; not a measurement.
{"formula": "CuRh2O4", "space_group": "Fd-3m", "property": "magnetic ordering temperature, exchange couplings and magnons", "method": {"name": "r²SCAN linear response, with a classical Monte Carlo", "program": "The DFT code and UppASD 6.0.2"}, "notes": ["These values belong to the calculated collinear order, which may well not be the real one, and another order would have others.", "The spins are turned slightly, with all the electrons free to relax, and the energy is mapped on E = −Σ J e·e over pairs of unit vectors, so a positive J favours parallel spins.", "The response leaves out the U with which the crystal was relaxed.", "The Curie–Weiss temperature is much rougher than an ordering temperature, and can have the wrong sign where couplings compete.", "A coupling's neighbours are the number of such pairs that an atom of its first site has, on average.", "The remaining notes are on the crystal's structure and ground state.", "A measured crystal that otherwise matches it is reported with a distortion to a lower symmetry, which the calculated one lacks.", "A real form can lie above another if it is made at high pressure or temperature. DFT can also misrank two forms, as r²SCAN puts rutile above anatase, and hcp Co above bcc.", "r²SCAN+U can choose the wrong magnetic order, or give one to a crystal that really has none."], "caution": "Some of these results are doubtful; see the notes after them.", "values": {"curie_temperature_K": 205, "mean_field_temperature_K": 232, "curie_weiss_temperature_K": 232, "model_keeps_the_order": true, "magnon_bandwidth_meV": 162, "spin_wave_stiffness_meV_Å2": 722, "exchange_stiffness_pJ_per_m": 3.7, "mean_spins_with_what_they_induce_μB": {"Cu": 1.0}, "chief_couplings": [{"pair": "Cu–Cu", "distance_Å": 3.69, "neighbours": 4, "J_meV": 4.45}, {"pair": "Cu–Cu", "distance_Å": 6.03, "neighbours": 12, "J_meV": 1.49}, {"pair": "Cu–Cu", "distance_Å": 7.07, "neighbours": 12, "J_meV": 1.79}, {"pair": "Cu–Cu", "distance_Å": 8.53, "neighbours": 6, "J_meV": 0.3}]}, "measured": ["The measured magnetic order of its Cu atoms is antiferromagnetic, helical, k = (0, 0, 0.79), at 4 K, by neutron diffraction, on a powder, for the crystal whose published structure has space group I4_1/amd (Ge et al., arXiv:1706.05881, 2017).", "The measured Néel temperature of its Cu atoms is 23.5 K, by heat capacity, on a polycrystal, for the crystal whose published structure has space group I4_1/amd (Ge et al., arXiv:1706.05881, 2017).", "A real order can be non-collinear, or repeat over a longer distance than any of the few arrangements that are calculated.", "Measured on CuRh2O4 (tetragonally distorted spinel, I41/amd): Curie-Weiss temperature -70 K."], "structure": {"origin_choice": 2, "cell": {"a": 8.531}, "sites": [["Cu", "8a", 0.125, 0.125, 0.125], ["Rh", "16d", 0.5, 0.5, 0.5], ["O", "32e", 0.2626, 0.2626, 0.2626]], "relaxed_in": "r²SCAN+U (U = 3 eV on Cu)", "starting_structure": "a calculated one from the Materials Project"}, "ground_state": {"method": "r²SCAN+U", "program": "dft", "energy_above_hull_meV_per_atom": 36, "magnetic_order": "ferromagnetic", "kind_of_order_is_decided_in_this_method": false}, "notes_on_the_results": {"notes": ["No d or f shell in it has a moment of over 0.25 μB, so the model takes the atoms with the largest moments for its spins. Such moments needn't act as rigid spins, so its temperatures may be far off.", "An oxide or a halide without a gap is often a false metal, whose couplings can be far from the real crystal's.", "In this calculation it is a metal. The moment on Rh (0.18 μB) counts as induced, and not as a spin. Induced moments are by Hirshfeld's partitioning.", "All of one atom's couplings add up to: Cu +60.0 meV. The model fades them out between 12 and 24 Å, and each sum is of the faded ones, though the chief couplings are given whole.", "In the model this order is stable against every small turn, so no spiral, canting or other order lies lower.", "Moments this small change their size as they turn, which the model leaves out, so the temperatures may be wrong by a factor of two or more.", "The magnons are from linear spin-wave theory without anisotropy. The higher magnons would be broadened by the electrons' spin flips. The model holds these small moments at a fixed size, so its magnons may be far off.", "The response is on a k-mesh of 512 points, with a smearing of 0.1 eV.", "A metal's distant couplings converge slowly. In our test on 142 metals of up to 16 atoms, by the force theorem, a k-mesh 1.5 times as fine, with the couplings faded out by 36 Å, changed the mean-field temperature by a median 1%. It changed those stiffnesses and magnon speeds that we would give as values by a median 3%, and one in ten by over 14%, and it reversed the order's stability against small turns in 9 of the metals.", "The remaining notes are on the crystal's structure and ground state.", "Another structure of this formula, one built by analogy with a form of NaRh₂O₄, in space group Pnma, lies 25 meV per atom below the crystal.", "The magnetic order is undecided, since the lowest states are too close to rank with confidence.", "The Cu and Rh ions lie on a symmetry axis and, by a rough count from the net moment, may have their d level partly filled, and no run started from a Jahn–Teller distortion that alternates from ion to ion. So r²SCAN+U could have missed a gap that needs such a distortion, or an order of the orbitals or charges.", "The crystal comes out as a metal with its U, which suits insulators: a U favours moments, and an order of charges or orbitals that would open a gap can be missed."]}, "run_times": {"this_property": ["r²SCAN single point (14 atoms, 5×5×5 k-mesh, spin-polarised, light settings): 11 s on 4 vCPUs (AMD EPYC).", "r²SCAN single point with exchange couplings (14 atoms, 8×8×8 k-mesh, spin-polarised): 6.3 min on 4 vCPUs (Intel Xeon).", "UppASD, classical Heisenberg Monte Carlo temperature scan with the model's ground state and spin waves (2 spins and 728 couplings per cell, supercells of some thousands of spins): 5.1 min on 2 vCPUs (AMD EPYC).", "Together these used 36 vCPU-minutes."]}}